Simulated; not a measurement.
{"fragment": "CH3CC", "formula": "C3H3", "face": "MnP-type RhSi(011)", "about": "Part of a network of reactions for the thermal atomic layer deposition of RhSi on itself. The slab was cut from the crystal at rev-vdW-DF2's lattice (a = 5.570, b = 3.107, c = 6.393 Å), and is 7.0 Å thick, with its lowest 50% of atoms held and Si outermost. In rev-vdW-DF2 it had the lowest surface energy of 38 endings of 9 low-index faces that aren't polar, each in its smallest cell, at chemical potentials midway between those of the film's equilibria with its two neighbouring solids. In rev-vdW-DF2's tests of this slab with Cl, CO and an adatom, a finer k-mesh than the energies' moved an energy of adsorption by up to 0.02 eV (1.2%), and more held layers by 0.05 eV (3.8%), where the percentages are of those energies' mean size. The film is taken to be this form of the crystal, though it may grow in another, or be amorphous.", "method": "Plane-wave PAW DFT. rev-vdW-DF2 made the structures and vibrations, from starts that learned potentials proposed, and r²SCAN+rVV10, optB88-vdW and RPBE are single points on those structures. optB88-vdW is close kin to rev-vdW-DF2, so their agreement shows little, and RPBE has no dispersion, so it binds large fragments too weakly. A star marks what is adsorbed. Each fragment is alone in its cell on a clean face, where a film that grows is crowded and rough. Energies are electronic, with no zero-point energy unless they say so. The slab is Rh48Si48, with its lowest 48 atoms held, in a cell of 1.58 nm² by 25 Å, with a dipole correction. Its k-mesh is 2×2 shifted for structures and 2×2 shifted for energies, which are extrapolated from a Gaussian smearing of 0.2 eV. Each energy had a search for lower electronic states. rev-vdW-DF2's also tested for a magnet, and the other methods have spin only where it found one. Free molecules and solids were relaxed in rev-vdW-DF2 too, in cells and meshes of their own, and each method has one cutoff for them and the slab. Atoms count as bonded within 1.22 times the sum of their covalent radii plus 0.1 Å, and hollows of different stacking aren't told apart. Wavenumbers are with the slab held still, so by the reduced mass the stretch of a bond to one of its atoms is too low, by up to about half where that atom is much the lighter.", "search": "The learned potential PET-MAD relaxed 112 starts, which were made by docking it at random sites. It then tried 64 changes to the lowest. Another learned potential relaxed 144 more starts. DFT relaxed 5 of the proposed structures.", "known_errors": ["Against 9 binding energies of H, O and small molecules on Ru, Rh and Ir, derived from measurements, the mean absolute error was 0.33 eV (29% of the mean size) in rev-vdW-DF2, 0.49 (43%) in r²SCAN+rVV10, 0.33 (29%) in optB88-vdW and 0.29 (25%) in RPBE. In rev-vdW-DF2, all of them were too strong. RPBE's error is mostly that of NH₃ and two alkanes, which it binds too weakly or not at all. In rev-vdW-DF2, 7 differences between them of over 0.2 eV (0.61 on average) were 25% off, and 100% had the right sign. So rev-vdW-DF2 missed our pass mark (0.2 eV and 25%, with differences under 50% off and 85% right in sign). Trends between faces are barely tested. No measured case had a halogen, a precursor or a large ligand, or was on Mo or a compound.", "A random 75 early fragments were searched again, about three times as hard and from another seed. In rev-vdW-DF2 that found a state over 0.1 eV lower (3% of a mean formation energy) in 6 of them, by at most 0.8 eV. The larger ones among them had had about 50 to 65 starts on PET-MAD, where later ones have 112."], "formation_energy_eV": {"reaction": "3 CH4(g) → CH3CC* + 4.5 H2(g)", "rev-vdW-DF2": 3.64, "r²SCAN+rVV10": 3.96, "optB88-vdW": 3.66, "RPBE": 4.48, "range": "0.84 eV, 21% of their mean size (0.32 eV without RPBE)", "signs": "agree"}, "in_rev-vdW-DF2": {"bonded": "C to 2 Rh and 1 Si; C to 1 Rh and 1 Si", "bonds_to_the_slab_Å": {"C1–Si(s)": [1.79], "C1–Rh(s)": [2.14, 2.23], "C2–Si(s)": [1.86], "C2–Rh(s)": [2.34]}, "own_bonds_Å": {"C1–C2": 1.41, "C2–C3": 1.49, "C3–H4": 1.1, "C3–H5": 1.1, "C3–H6": 1.1}, "bader_charge_e": -1.61, "bader_charges_e": {"C1": -1.03, "C2": -0.69, "C3": 0.04, "H4": 0.02, "H5": 0.02, "H6": 0.03}, "work_function_eV": {"clean": 4.84, "with_it": 4.62}, "d_band_centre_of_the_bonded_atoms_when_clean_eV": -2.06, "largest_move_of_a_slab_atom_Å": 0.38, "wavenumbers_cm-1": "98 150 172 288 361 453 526 611 960 991 1094 1346 1355 1417 1423 2920 2981 3012", "poses_and_their_eV_above_it_on_the_structures_mesh": [["C to 2 Rh and 1 Si; C to 1 Rh and 1 Si", 0.0], ["C to 2 Rh and 1 Si; C to 1 Rh and 1 Si", 0.03], ["C to 1 Si", 0.44]], "structure_Å": "C1 0.00 0.00 0.96; C2 1.27 0.28 1.48; C3 1.90 -0.29 2.71; H4 1.52 -1.31 2.91; H5 2.99 -0.32 2.62; H6 1.65 0.34 3.59; Rh(s) -0.52 1.07 -0.82; Rh(s) 1.40 -0.88 -0.54; Si(s) -0.94 -1.36 0.28; Si(s) 1.74 1.54 0.19"}, "run_times": ["a search for a fragment's poses with the learned potential PET-MAD (102 atoms): 493 s on 16 vCPUs (AMD EPYC).", "relaxations with a learned potential, and not DFT (102 atoms): 27 s on one shared H100.", "rev-vdW-DF2 relaxation of a slab, 6 runs (96 to 102 atoms): 34 to 314 s each on 16 vCPUs (AMD EPYC).", "rev-vdW-DF2 single point on a slab, with a search for lower electronic states, 3 runs (96 to 102 atoms): 30 to 374 s each on 16 vCPUs (AMD EPYC).", "r²SCAN+rVV10 single point on a slab, with a search for lower electronic states, 2 runs (96 to 102 atoms): 138 to 159 s each on 16 vCPUs (AMD EPYC).", "optB88-vdW single point on a slab, with a search for lower electronic states, 2 runs (96 to 102 atoms): 26 to 37 s each on 16 vCPUs (AMD EPYC).", "RPBE single point on a slab, with a search for lower electronic states, 2 runs (96 to 102 atoms): 19 to 30 s each on 16 vCPUs (AMD EPYC).", "rev-vdW-DF2 force constants of an adsorbate by finite differences in the DFT code (102 atoms): 621 s on 16 vCPUs (AMD EPYC)."]}